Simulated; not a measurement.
{"formula": "CuNbO3Cl", "space_group": "P-1", "property": "refractive index and optical absorption", "method": {"name": "r²SCAN by independent particles, moved to HSE06's gap, without excitons, local fields, phonons or spin–orbit coupling", "program": "dft", "known_error": "We have no test on magnets, and in our tests on 54 other crystals with direct gaps over 1.2 eV, it missed the refractive index measured below the gap by 3% on average."}, "notes": ["The onsets share the error of HSE06's gap. In our tests on nine magnetic oxides of copper, HSE06's gap was always wider than the measured one, by 1.4 eV on average.", "Coordinates of k are in the reciprocal axes of the conventional cell.", "The remaining notes are on the crystal's structure and ground state.", "r²SCAN can choose the wrong magnetic order, or give one to a crystal that really has none."], "caution": "Some of these results are doubtful; see the notes after them.", "values": {"refractive_index_at_long_wavelengths": 2.1, "electronic_permittivity": 4.39, "refractive_index_at_589_nm": 2.17, "refractive_index_at_589_nm_by_polarisation": {"at 37° from c": 2.05, "at 40° from a": 2.18, "along b": 2.27}, "birefringence_at_long_wavelengths": 0.201, "birefringence_at_589_nm": 0.216, "abbe_number": 17, "onset_of_direct_absorption_at_1_per_μm_eV": 3.22, "onset_above_band_gap_eV": 0.08, "onset_of_direct_absorption_at_10_per_μm_eV": 3.25, "direct_absorption_at_589_nm_per_μm": 0, "efficiency_of_an_ideal_solar_cell_0.5_μm_thick_by_direct_absorption_percent": 2.5}, "structure": {"cell": {"a": 3.848, "b": 6.664, "c": 7.54, "alpha": 65.05, "beta": 80.29, "gamma": 89.37}, "sites": [["Cu", "2i", 0.16, 0.2195, 0.3454], ["Nb", "2i", 0.2002, 0.8093, 0.1793], ["O", "2i", 0.1327, 0.9099, 0.3781], ["O", "2i", 0.1654, 0.5169, 0.3169], ["O", "2i", 0.2757, 0.1305, 0.9068], ["Cl", "2i", 0.3043, 0.701, 0.8567]], "relaxed_in": "r²SCAN", "starting_structure": "a calculated one from the Open Quantum Materials Database"}, "ground_state": {"method": "r²SCAN", "program": "dft", "energy_above_hull_meV_per_atom": 58, "magnetic_order": "antiferromagnetic"}, "notes_on_the_results": {"notes": ["Every transition is moved up by 2.15 eV, which makes the least direct gap 3.22 eV, as in HSE06. The band gap in HSE06 is 3.15 eV, and without phonons nothing is absorbed between the two.", "The transition across r²SCAN's least direct gap, at a point near k = (0.01, 0.42, 0.17), is weak: its Kane energy 2|p|²/m is 0.07 eV, as a mean over polarisations. No transition at that point up to 3.0 eV higher has a mean Kane energy of 1 eV. But absorption is strong just above that gap, so the transition across the least direct gap doesn't describe the edge.", "Some polarisation reaches 1 per μm at 3.22 eV, and at 3.73 eV all of them do, a spread of 0.50 eV. The first polarisation lies at 20° from a and the last at 44° from b, 56° apart.", "Up to 10 eV, the mean ε₂, smoothed by 0.1 eV, has peaks of 1.2 at 3.3 eV, 2.3 at 3.9 eV and 5.1 at 7.9 eV.", "Sunlight (AM1.5G) offers 1.2 mA/cm² above the band gap of 3.15 eV, of which a film 500 nm thick on a mirror, with no reflection at its front, absorbs 1.0 by direct transitions. With only the radiative loss of a perfect absorber with that gap, a film's efficiency would be 2.5%. That is as uncertain as the absorption near the edge.", "The shift exceeds the gap that it corrects, so the strength of the absorption near the edge is uncertain. Where that absorption is strong, the index is uncertain too, even at long wavelengths. In a magnet one shift for all transitions is crude, and those within an ion's own shell, which colour many such crystals, are missing.", "The remaining notes are on the crystal's structure and ground state.", "Without a U, the gap in r²SCAN of a compound with moments on an open d shell can be several times too narrow."]}, "run_times": {"this_property": ["HSE06 single point with band energies (12 atoms, 48 k-points, bands at 6 k-points, spin-polarised): 86 s on 16 vCPUs (Intel Xeon).", "r²SCAN single point with independent-particle optics (12 atoms, 240 k-points, 120-point k-mesh for the optics, 105 bands, k·p interpolation between the k-points, spin-polarised): 3.8 min on 16 vCPUs (Intel Xeon).", "r²SCAN single point with independent-particle optics (12 atoms, 240 k-points, 1 k-point for the optics, 27 empty bands, spin-polarised): 86 s on 16 vCPUs (Intel Xeon).", "Together these used 1.8 vCPU-hours."]}}